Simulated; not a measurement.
{"formula": "Fr3AuSn4", "space_group": "Pmmn", "property": "Mössbauer parameters", "of": {"nucleus": "119Sn"}, "method": {"name": "r²SCAN", "program": "dft", "known_error": "In our tests its isomer shifts missed 27 measured ones by 0.12 mm/s on average, and its splittings were typically a quarter off, and too large for tin(II)."}, "notes": ["The parameters are for atoms at rest. Velocities are for the γ ray of 23.87 keV. The splitting has the sign of eQVzz, for the excited level's tabulated quadrupole moment Q of −132 mb (Stone, IAEA, INDC(NDS)-0833, 2021). A site's number counts its element's sites in the structure's order.", "The isomer shift is against CaSnO₃ or SnO₂, from the density at the nucleus by a straight line that is fitted to the measured shifts of 27 sites. How well it ranks similar crystals hasn't been tested.", "Spin–orbit coupling is left out, which can move the gradients at and beside Au and Sn. In our tests it moved some heavy elements' by next to nothing, and Bi's in Bi₂Se₃ by over half.", "The remaining notes are on the crystal's structure and ground state.", "Nearly all the compounds of Fr from which the hull is built are copies of like elements' compounds, so a missing competing phase is likelier than usual.", "In an intermetallic compound, boride, carbide or silicide of a transition metal, the gap in r²SCAN can be too wide as well as too narrow."], "values": {"sites": {"Sn1": {"isomer_shift_mm_per_s": 2.3, "quadrupole_splitting_mm_per_s": -0.52, "Vzz_1e21_V_per_m2": 6.3, "asymmetry": 0.05, "Vzz_axis": "at 39° to its shortest bond (to Au)"}, "Sn2": {"isomer_shift_mm_per_s": 2.34, "quadrupole_splitting_mm_per_s": -0.46, "Vzz_1e21_V_per_m2": 5.43, "asymmetry": 0.34, "Vzz_axis": "at 44° to its shortest bond (to Au)"}}, "mean_isomer_shift_mm_per_s": 2.32}, "structure": {"origin_choice": 2, "cell": {"a": 7.718, "b": 14.175, "c": 6.68}, "sites": [["Fr", "2a", 0.25, 0.25, 0.0546], ["Fr", "4e", 0.25, 0.0109, 0.6626], ["Au", "2b", 0.25, 0.75, 0.8093], ["Sn", "4e", 0.25, 0.6412, 0.1611], ["Sn", "4f", 0.5501, 0.25, 0.5436]], "relaxed_in": "r²SCAN", "starting_structure": "a guess, made by putting other elements into another crystal's structure, with its cell estimated from like compounds, by learned potentials and a fit to DFT's volumes"}, "ground_state": {"method": "r²SCAN", "program": "dft", "energy_above_hull_meV_per_atom": 0, "magnetic_order": "none"}, "notes_on_the_results": {"notes": ["By Löwdin's projections, Sn1's valence shell holds 1.64 s and 2.89 p electrons, of which the p orbital along the axis of Vzz holds 0.92 electrons, and the two across it 0.98 each on average; Sn2's valence shell holds 1.66 s and 2.89 p electrons, of which the p orbital along the axis of Vzz holds 0.92 electrons, and the two across it 0.99 each on average. These counts move charge from anions to cations, so they compare only between sites with like neighbours, and to about 0.03 electron. In our tests an imbalance of under 0.2 electron followed the gradient poorly. In a few test crystals an s electron was worth about +3.6 mm/s of shift, and a p electron −0.4."]}, "run_times": {"this_property": ["r²SCAN single point with electric field gradients (16 atoms, 60 k-points): 1.7 min on 4 vCPUs (Intel Xeon).", "r²SCAN single point (16 atoms, 60 k-points): 2.1 min on 4 vCPUs (Intel Xeon).", "Together these used 15 vCPU-minutes."]}}